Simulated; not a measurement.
{"formula": "BaAg2Al3", "space_group": "P6/mmm", "property": "orbital make-up of the electronic states", "method": {"name": "r²SCAN, with Löwdin's projections of the states", "program": "our DFT code", "known_error": "In our tests on 61 crystals, our DFT code and VASP agreed within 0.05 eV on a centre and 1 point on a share nine times in ten, but another choice of orbitals often changes a share by 10 to 60% of itself, and typically moves a centre by 0.1 eV, or by 0.3 for an early metal's d and 0.7 for a metal's p."}, "notes": ["Our DFT code projects the states on free atoms' orbitals, made orthogonal by Löwdin's method, and our own script averages over energy, so counts and shares are approximate.", "A shell's centre is the mean energy of the middle 80% of its filled states, over all its element's atoms, and its marks are the means around their 10% and 90% points. Its count includes its share of the bonds, so a formally empty shell has one too.", "Energies are from the Fermi level, and states are counted down to −12 eV, or −17 for Ba 5p and Al 3p. A shell may have gaps between its marks, so its centre is a mean and needn't be a level. Weight in a distant band can pull a mark far out, and the centre too.", "Densities of states are of both spins, and are converged to about 5%, except beside narrow peaks and in dips. Those at the Fermi level are averaged over about 0.1 eV, so beside a steep edge they take in its tail.", "The rest of the states lies in shells that aren't named, such as most elements' outer s, or in no orbital, as between the atoms. Most metals' empty p shells aren't projected on, so their neighbours' counts and shares take in part of that weight.", "The empty d shell of Ba is projected on for the shares, and not for the counts.", "The d shell of Ba is wide enough to take in part of the neighbours' states, so its weight at the Fermi level can be too high.", "These states are calculated without spin–orbit coupling, which would split Ba 5p."], "values": {"filled_shells": {"Ba 5p": {"electrons_per_atom": 6.0, "centre_eV": -13.27, "lower_mark_eV": -13.4, "upper_mark_eV": -11.8}, "Ag 4d": {"electrons_per_atom": 9.8, "centre_eV": -5.45, "lower_mark_eV": -6.2, "upper_mark_eV": -4.5}, "Al 3p": {"electrons_per_atom": 2.6, "centre_eV": -2.79, "lower_mark_eV": -7.1, "upper_mark_eV": -0.5}}, "states_at_the_fermi_level_per_eV_per_atom": 0.32, "mean_states_per_eV_per_atom_in_ranges_from_the_fermi_level": {"−1.5 to 0 eV": 0.43, "−0.3 to 0 eV": 0.35, "0 to 0.3 eV": 0.29, "0 to 1.5 eV": 0.33}, "shares_at_the_fermi_level_percent": {"Al 3p": 56, "Ba 5d": 22, "Ag 4d": 5, "the rest": 16}, "states_at_the_fermi_level_per_eV_per_atom_of_its_element": {"Ba 5d": 0.43, "Ag 4d": 0.049, "Al 3p": 0.37}}, "structure": {"cell": {"a": 5.779, "c": 4.458}, "sites": [["Ba", "1a", 0, 0, 0], ["Ag", "2c", "1/3", "2/3", 0], ["Al", "3g", 0.5, 0, 0.5]], "relaxed_in": "r²SCAN", "starting_structure": "a calculated one from the Alexandria database"}, "ground_state": {"method": "r²SCAN", "program": "our DFT code", "energy_above_hull_meV_per_atom": 31, "magnetic_order": "none"}, "notes_on_the_results": {"notes": ["Within 1.5 eV of the Fermi level the density of states, per eV and atom and averaged over about 0.1 eV, is highest (0.60) at −0.90 eV. It stays above half of that from −2.23 to +0.13 eV, which reaches beyond those 1.5 eV. Within 1.5 eV of the Fermi level it is lowest (0.26) at +0.35 eV."]}, "run_times": {"this_property": ["Our DFT code, r²SCAN single point with density of states, 2 runs (6 atoms, 392 k-points, 2,535-point k-mesh for the density of states): 10 to 22 s each on 4 vCPUs (AMD EPYC).", "Of these, the runs added for the analysis of the shells (methods run: r²SCAN) used 88 vCPU-seconds.", "Of these, the runs added for the analysis of the Fermi level (methods run: r²SCAN) used 40 vCPU-seconds.", "A calculation may also rest on runs that weren't added for it."]}}